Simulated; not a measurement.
{"formula": "BaSrFe4O8", "space_group": "P-31m", "property": "surface energy and band edges", "of": {"face": "(1 0 -1 0)", "terminations": ["Fe2O3, with Fe2O3 at 1.55 Å beneath it as cut", "BaSrO2, with Fe2O3 at 1.59 Å beneath it as cut"]}, "method": {"name": "r²SCAN+U (U = 2.5 eV on Fe) on a slab, with HSE06 for the band edges that are marked so", "program": "dft", "known_error": "Magnets with a gap are untested, and on ten faces of other crystals ionisation energies were on average 0.8 eV too low in r²SCAN and 0.4 eV off in HSE06, and up to 1.7 and 1.1 too low. No slab in those tests had a U."}, "notes": ["The slab was started in the crystal's magnetic order, and no other was tried at the face.", "The band edges are the crystal's own, and leave out the face's states in the gap, which either side may hold.", "The moments are sizes, for each element's outermost atoms, however deep those lie. Each is within a sphere whose radius is about 0.4 of its atom's shortest bond, so a change in that bond at the face changes the value by that alone.", "The cut breaks 11.3 Ba–O (2.99 to 3.15 Å), 4.5 Fe–O (1.87 Å) and 4.5 Sr–O (2.51 Å) bonds per nm², for the two new faces together.", "The slab's two sides differ, so its energy and stress are their means, and any pair of numbers is in the order of the terminations.", "With a U, the d or f electrons at a face may have several states, and no other was sought.", "The slab is bare and stoichiometric. A learned potential (PET-OMat) chose its cut and starting positions, from which r²SCAN+U relaxed it, with its middle held. A reconstruction may have been missed.", "The remaining notes are on the crystal's structure and ground state.", "In our tests on oxides, the gap in r²SCAN with a U missed measured ones by 0.5 eV on average, and was about as often too wide as too narrow.", "r²SCAN+U can choose the wrong magnetic order, or give one to a crystal that really has none."], "caution": "Some of these results are doubtful; see the notes after them.", "structure": {"cell": {"a": 5.457, "c": 8.084}, "sites": [["Ba", "1a", 0, 0, 0], ["Sr", "1b", 0, 0, 0.5], ["Fe", "4h", "1/3", "2/3", 0.2283], ["O", "2c", "1/3", "2/3", 0], ["O", "6k", 0.3389, 0, 0.2902]], "relaxed_in": "r²SCAN+U (U = 2.5 eV on Fe)", "starting_structure": "a measured one from the Crystallography Open Database", "slab": {"atoms": 70, "thickness_A": 23.6, "surface_cell": {"a": 5.46, "b": 8.08, "gamma": 90.0}}}, "values": {"mean_surface_energy_J_per_m2": 1.19, "ionisation_energy_eV": [7.37, 4.91], "electron_affinity_eV": [3.72, 1.26], "ionisation_energy_hse06_eV": [8.08, 5.58], "electron_affinity_hse06_eV": [3.34, 0.84], "filled_surface_states_above_valence_top_eV": 0.81, "empty_surface_states_below_conduction_bottom_eV": 0.62, "mean_tensile_surface_stress_averaged_over_directions_N_per_m": 0.6, "outer_atoms_move_out_from_slab_middle_A": [{"Fe": {"least": -0.34, "greatest": 0.1}, "O": {"least": -0.19, "greatest": 0.71}}, {"O": -0.03, "Ba": -0.4, "Sr": -0.3}], "moment_within_spheres_of_topmost_atoms_μB": [{"Fe": 3.54}, {"Fe": 3.62}], "their_moment_within_spheres_in_the_crystal_μB": [{"Fe": 3.65}, {"Fe": 3.65}]}, "ground_state": {"method": "r²SCAN+U", "program": "dft", "energy_above_hull_meV_per_atom": 0, "magnetic_order": "antiferromagnetic"}, "notes_on_the_results": {"notes": ["The surface stress isn't converged with thickness: a thinner slab gives 0.4 N/m.", "The remaining notes are on the crystal's structure and ground state.", "Learned potentials relaxed some other structures of this formula and put them higher, and DFT didn't calculate them, so one may still be lower."]}, "run_times": {"this_property": ["The learned potential PET-OMat, first guess at the structure, which DFT may not use (14 atoms): 9 s on 4 vCPUs (AMD EPYC).", "The learned potential PET-OMat, screening and relaxations of candidate slabs, 4 runs: from 90 s (at most 96 atoms, 1 face) to 8.9 min (at most 200 atoms, 2 faces) on 16 vCPUs (AMD EPYC), summing to 18 min.", "r²SCAN+U relaxation in a fixed cell, 8 runs (spin-polarised, cell with vacuum): from 37 s (42 atoms, 6 k-points, 6 steps) to 3.8 min (84 atoms, 10 k-points, 7 steps) on 16 vCPUs (AMD EPYC), summing to 15 min.", "r²SCAN+U single point, 15 runs (spin-polarised): from 22 s (28 atoms, 36 k-points) to 3.0 min (84 atoms, 18 k-points, cell with vacuum) on 16 vCPUs, summing to 16 min.", "r²SCAN+U single point (14 atoms, 72 k-points, spin-polarised): 30 s on 4 vCPUs (AMD EPYC).", "r²SCAN+U single point with band energies, 4 runs (spin-polarised, cell with vacuum): from 3.5 min to 6.0 min (both of those: 84 atoms, 12 k-points, bands at 22 k-points) on 16 vCPUs, summing to 19 min.", "r²SCAN+U single point with band energies, 2 runs (14 atoms, bands at 1 k-point, spin-polarised): 11 s (24 k-points) and 12 s (48 k-points) on 4 vCPUs (AMD EPYC).", "HSE06 single point (14 atoms, 24 k-points, spin-polarised): 17 s on 16 vCPUs (AMD EPYC).", "HSE06 single point (56 atoms, 6 k-points, spin-polarised, cell with vacuum): 85 min on 32 vCPUs (AMD EPYC).", "HSE06 single point (42 atoms, 6 k-points, spin-polarised, cell with vacuum): 35 min on 16 vCPUs (AMD EPYC).", "HSE06 single point, unfinished, 2 runs (56 atoms, 6 k-points, spin-polarised, cell with vacuum): 5.0 h each on 16 vCPUs (AMD EPYC).", "Together these used 233 vCPU-hours.", "These runs were for 4 cuts of its faces together."]}}